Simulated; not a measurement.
{"formula": "Ti2MnNiPt2Al2", "space_group": "P-4m2", "property": "plasma frequency and Fermi velocity", "method": {"name": "r²SCAN", "program": "The DFT code and BoltzTraP2 26.3.1", "known_error": "In our tests on 28 metals, its plasma frequencies missed the measured ones by 13% in the median and were mostly too high, most of all in the magnets Fe and FeSn, at 1.7 and 2.6 times the measured."}, "notes": ["BoltzTraP2 interpolated the bands from 180 irreducible k-points. The sums over the Fermi surface are at 300 K, without spin–orbit coupling. The plasma frequency is Drude's, unscreened. All electrons are taken to have one mean free path λ, which isn't calculated. Correlations that make electrons heavier are left out."], "structure": {"cell": {"a": 4.26, "c": 6.059}, "sites": [["Ti", "2g", 0, 0.5, 0.2499], ["Mn", "1a", 0, 0, 0], ["Ni", "1c", 0.5, 0.5, 0.5], ["Pt", "1b", 0.5, 0.5, 0], ["Pt", "1d", 0, 0, 0.5], ["Al", "2g", 0, 0.5, 0.7476]], "relaxed_in": "r²SCAN", "starting_structure": "a calculated one from the Open Quantum Materials Database"}, "values": {"plasma_frequency_eV": 3.03, "rms_fermi_velocity_1e5_m_per_s": 3.46, "resistivity_times_mean_free_path_1e-16_ohm_m2": 19.3, "lowest_plasma_frequency_eV": 3.03, "highest_plasma_frequency_eV": 3.04, "resistivity_times_mean_free_path_along_best_axis_1e-16_ohm_m2": 18.8, "resistivity_times_mean_free_path_along_worst_axis_1e-16_ohm_m2": 19.6}, "ground_state": {"method": "r²SCAN", "program": "dft", "energy_above_hull_meV_per_atom": 41, "magnetic_order": "none"}, "notes_on_the_results": {"notes": ["The plasma frequency is 3.03 eV in the ab plane and 3.04 along c, with a root mean square of 3.03. On their own k-mesh, these sums have 0.40 states per eV and atom at the Fermi level.", "The resistivity times λ is 19.6 × 10⁻¹⁶ Ω m² in the ab plane and 18.8 along c, with a harmonic mean of 19.3."]}, "run_times": {"this_property": ["r²SCAN single point with band energies, 2 runs (8 atoms, 392 k-points): 21 s (bands at 75 k-points) and 27 s (bands at 180 k-points) on 4 vCPUs (AMD EPYC).", "r²SCAN single point with band energies (8 atoms, 392 k-points, bands at 320 k-points): 14 s on 16 vCPUs (AMD EPYC).", "BoltzTraP2, band interpolation and Boltzmann transport, 2 runs (8 atoms, 6 bands): 2 s (75 irreducible k-points) and 3 s (180 irreducible k-points) on 4 vCPUs (Intel Xeon).", "Together these used 7.3 vCPU-minutes."]}}